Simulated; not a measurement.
{"formula": "RaInIO6", "space_group": "P312", "property": "electric field gradients and quadrupole couplings", "method": {"name": "r²SCAN", "program": "dft", "known_error": "In our tests on 74 crystals, 83 quadrupole couplings of various elements lay typically 10% from the measured ones, and within 25% four times in five, though small ones can be far off."}, "notes": ["The gradients are for atoms at rest. Vzz is the tensor's principal value of largest size. A coupling is the size of eQVzz/h, for the isotope's tabulated quadrupole moment Q (Stone, IAEA, INDC(NDS)-0833, 2021).", "Spin–orbit coupling is left out, which can move the gradients at and beside In and I. In our tests it moved some heavy elements' by next to nothing, and Bi's in Bi₂Se₃ by over half.", "We haven't compared a gradient at Ra with measurement, so the known error doesn't cover it.", "The remaining notes are on the crystal's structure and ground state.", "Nearly all the compounds of Ra from which the hull is built are copies of like elements' compounds, so a missing competing phase is likelier than usual.", "The gap in r²SCAN is typically 20 to 30% too narrow, by our tests."], "values": {"sites": {"Ra": {"Vzz_1e21_V_per_m2": -27.6, "asymmetry": 0.0}, "In": {"Vzz_1e21_V_per_m2": 7.34, "asymmetry": 0.0, "isotope": "115In", "quadrupole_coupling_size_MHz": 137, "highest_NQR_line_MHz": 22.8}, "I": {"Vzz_1e21_V_per_m2": 1.47, "asymmetry": 0.0, "Vzz_axis": "along c", "isotope": "127I", "quadrupole_coupling_size_MHz": 24.5, "highest_NQR_line_MHz": 7.34}, "O": {"Vzz_1e21_V_per_m2": 14.0, "asymmetry": 0.33, "isotope": "17O", "quadrupole_coupling_size_MHz": 8.67, "highest_NQR_line_MHz": 2.55}}}, "structure": {"cell": {"a": 5.458, "c": 5.866}, "sites": [["Ra", "1a", 0, 0, 0], ["In", "1d", "1/3", "2/3", 0.5], ["I", "1f", "2/3", "1/3", 0.5], ["O", "6l", 0.4, 0.0376, 0.6875]], "relaxed_in": "r²SCAN", "starting_structure": "a guess, made by putting other elements into another crystal's structure, with its cell estimated from like compounds, by learned potentials and a fit to DFT's volumes"}, "ground_state": {"method": "r²SCAN", "program": "dft", "energy_above_hull_meV_per_atom": 0, "magnetic_order": "none"}, "notes_on_the_results": {"notes": ["By Löwdin's projections, I's p orbital along the axis of Vzz holds 0.82 electrons, and the two across it 0.83 each on average. These counts move charge from anions to cations, so they compare only between sites with like neighbours, and to about 0.03 electron. In our tests an imbalance of under 0.2 electron followed the gradient poorly."]}, "run_times": {"this_property": ["r²SCAN single point with electric field gradients (9 atoms, 7×7×7 k-mesh): 20 s on 4 vCPUs (Intel Xeon).", "r²SCAN single point (9 atoms, 7×7×7 k-mesh): 33 s on 4 vCPUs (Intel Xeon).", "Together these used 3.5 vCPU-minutes."]}}